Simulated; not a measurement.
{"formula": "CuNi2SbO6", "space_group": "R3", "property": "band gap and magnetic moments under pressure", "method": {"name": "r²SCAN+U (U = 2.4 eV on Ni), from cells of slightly less and more volume with the shape and atoms relaxed, at 0 K", "program": "dft", "known_error": "In our tests of r²SCAN on nine mostly stiff crystals without moments, the gap's dE/d ln V was on average 1.0 eV from the measured one and its dE/dP 7 meV per GPa, though a soft crystal's error per GPa can be many times that, and those tests say nothing of a magnet's slopes."}, "notes": ["The slopes leave out spin–orbit coupling, which can change them.", "The remaining notes are on the crystal's structure and ground state.", "r²SCAN binds monovalent Cu in oxides too weakly against divalent Cu and the metal, by about 0.1 eV for each Cu atom in our test against measurement. So it makes Cu₂O unstable against CuO and Cu, though the real one is stable.", "r²SCAN+U can choose the wrong magnetic order, or give one to a crystal that really has none."], "caution": "Some of these results are doubtful; see the notes after them.", "structure": {"cell": {"a": 5.094, "c": 13.727}, "sites": [["Cu", "3a", 0, 0, 0], ["Ni", "3a", 0, 0, 0.2012], ["Ni", "3a", 0, 0, 0.705], ["Sb", "3a", 0, 0, 0.5021], ["O", "9b", 0.0092, 0.7012, 0.5994], ["O", "9b", 0.0135, 0.311, 0.101]], "relaxed_in": "r²SCAN+U (U = 2.4 eV on Ni)", "starting_structure": "a calculated one from the Alexandria database"}, "values": {"gap_slope_with_pressure_meV_per_GPa": 2.6, "gap_slope_with_log_volume_eV": -0.49, "least_direct_gap_slope_with_log_volume_eV": -0.52, "log_moment_slope_with_log_volume": 0.11, "hydrostatic_bulk_modulus_GPa": 191}, "ground_state": {"method": "r²SCAN+U", "program": "dft", "energy_above_hull_meV_per_atom": 52, "band_gap_eV": 0.67, "band_gap_with_spin_orbit_eV": 0.66, "magnetic_order": "antiferromagnetic"}, "notes_on_the_results": {"notes": ["With 2% less and more volume (steps of 0.02 in ln V), and the shape and atoms relaxed, in the same magnetic order, the pressure changes by +4.00 and −3.63 GPa, which is a bulk modulus of 191 GPa. Each 1% of volume changes a by 0.30% and c by 0.40%.", "The r²SCAN+U gap changes by +9 meV when squeezed and by −10 meV when stretched, so dE/d ln V is −0.49 eV and dE/dP is 2.6 meV per GPa.", "The least direct gap changes by +10 meV when squeezed and by −11 meV when stretched, so its dE/d ln V is −0.52 eV and its dE/dP is 2.7 meV per GPa.", "The integral of the spin density's size, which is 0.56 μB per atom, changes by −0.21% when squeezed and by +0.22% when stretched, so d ln m/d ln V is 0.11.", "A slope of under 1 eV in the volume is within the method's error, so even its sign is unsure.", "The remaining notes are on the crystal's structure and ground state.", "The crystal's relaxation began in space group P1 with 10 atoms in the primitive cell, and ended within 0.03 Å of the higher symmetry of space group R3.", "The crystal has moments on Cu, which has no U, and in our tests on such compounds the gap in r²SCAN+U was typically a third of HSE06's."]}, "run_times": {"this_property": ["r²SCAN+U relaxation in a fixed cell, 5 runs (20 atoms, 242 k-points, spin-polarised): from 26 s (1 step) to 48 s (4 steps) on 16 vCPUs (AMD EPYC), summing to 2.8 min.", "r²SCAN+U single point with band energies, 3 runs (20 atoms, 242 k-points, bands at 36 k-points, spin-polarised): 26 to 27 s each on 16 vCPUs (AMD EPYC), summing to 79 s.", "Together these used 66 vCPU-minutes."]}}